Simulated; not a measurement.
{"formula": "HfZrPd2Cu2In2", "space_group": "P-4m2", "property": "electric field gradients and quadrupole couplings", "method": {"name": "r²SCAN", "program": "our DFT code", "known_error": "In our tests on 74 crystals, 83 quadrupole couplings of various elements lay typically 10% from the measured ones, and within 25% four times in five, though small ones can be far off."}, "notes": ["The gradients are for atoms at rest. Vzz is the tensor's principal value of largest size. A coupling is the size of eQVzz/h, for the isotope's tabulated quadrupole moment Q (Stone, IAEA, INDC(NDS)-0833, 2021). A site's number counts its element's sites in the structure's order.", "Spin–orbit coupling is left out, which can move the gradients at and beside Hf and In. In our tests it moved some heavy elements' by next to nothing, and Bi's in Bi₂Se₃ by over half.", "The gradient at Pd is what is left of large parts that cancel. In our repeats of gradients over 0.3 × 10²¹ V/m² that passed our other checks, our DFT code's and VASP's sizes differed by over a quarter at 3 of 36 sites of Pd and 12 of 55 of Pt."], "caution": "Some of these results are doubtful; see the notes after them.", "structure": {"cell": {"a": 4.567, "c": 6.508}, "sites": [["Hf", "1a", 0, 0, 0], ["Zr", "1c", 0.5, 0.5, 0.5], ["Pd", "2g", 0, 0.5, 0.2456], ["Cu", "2g", 0, 0.5, 0.7547], ["In", "1b", 0.5, 0.5, 0], ["In", "1d", 0, 0, 0.5]], "relaxed_in": "r²SCAN", "starting_structure": "a calculated one from the Open Quantum Materials Database"}, "values": {"sites": {"Hf": {"Vzz_1e21_V_per_m2": 1.83, "asymmetry": 0.0, "isotope": "177Hf", "quadrupole_coupling_size_MHz": 149, "highest_NQR_line_MHz": 32.0}, "Zr": {"Vzz_1e21_V_per_m2": -0.16, "asymmetry": 0.0, "isotope": "91Zr", "quadrupole_coupling_size_MHz": 0.695, "highest_NQR_line_MHz": 0.209}, "Pd": {"Vzz_1e21_V_per_m2": 0.58, "asymmetry": 0.91, "isotope": "105Pd", "quadrupole_coupling_size_MHz": 9.21, "highest_NQR_line_MHz": 2.47}, "Cu": {"Vzz_1e21_V_per_m2": -0.43, "asymmetry": 0.85, "Vzz_axis": "at right angles to c", "isotope": "63Cu", "quadrupole_coupling_size_MHz": 2.28, "highest_NQR_line_MHz": 1.27}, "In1": {"Vzz_1e21_V_per_m2": -0.36, "asymmetry": 0.0, "isotope": "115In", "quadrupole_coupling_size_MHz": 6.75, "highest_NQR_line_MHz": 1.12}, "In2": {"Vzz_1e21_V_per_m2": 1.38, "asymmetry": 0.0, "isotope": "115In", "quadrupole_coupling_size_MHz": 25.7, "highest_NQR_line_MHz": 4.28}}}, "ground_state": {"method": "r²SCAN", "program": "our DFT code", "energy_above_hull_meV_per_atom": 3, "magnetic_order": "none"}, "notes_on_the_results": {"notes": ["By Löwdin's projections, Cu's d orbitals hold 9.71 electrons, and dxy + dx²−y² − (dxz + dyz)/2 − dz² is −0.01, with z along the axis of Vzz. These counts move charge from anions to cations, so they compare only between sites with like neighbours, and to about 0.03 electron. A positive imbalance makes Vzz more positive, but uneven p orbitals, which aren't counted, often outweigh it.", "At Hf, Zr, Pd, In1 and In2, a coarser mesh of k-points may change the gradient by up to a quarter, or by 0.04 × 10²¹ V/m² where it is small.", "Where the asymmetry is near 1, Vzz's sign and axis say little."]}, "run_times": {"this_property": ["Our DFT code, r²SCAN single point with electric field gradients (8 atoms, 2,916 k-points): 30 s on 16 vCPUs (AMD EPYC).", "Our DFT code, r²SCAN single point with electric field gradients (8 atoms, 1,372 k-points): 52 s on 4 vCPUs (AMD EPYC).", "Our DFT code, r²SCAN single point (8 atoms, 640 k-points): 42 s on 4 vCPUs (AMD EPYC).", "Together these used 14 vCPU-minutes."]}}